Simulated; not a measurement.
{"formula": "NaZrO(PO4)", "space_group": "C2/c", "property": "relaxed structure and formation energy", "method": {"name": "r²SCAN", "program": "dft", "known_error": "On oxides and halides in our tests, it missed measured formation enthalpies by 0.07 eV per atom and volumes by 1% on average. Its competing phases and elements may have used any of our builds. Put on one zero, their energies agreed within 0.13 meV per atom in nine of ten, but about one magnetic run in fifty ended in another state."}, "notes": ["A learned potential took the relaxation's first steps, and DFT finished it. No distortion of lower symmetry was looked for, except any that an order of spins or orbitals brings, so the crystal may be unstable against one.", "The hull is built from a list of measured and predicted phases of these elements, in the same method. Most of those were relaxed by a learned potential and then loosely by DFT, which in a few left the potential's cell as it was.", "In our tests the cohesive energies of 22 transition metals missed by 0.4 eV per atom on average, and a compound carries its elements' errors in proportion.", "A label such as O1 counts that element's sites, in the structure's order.", "The formation energy is relative to bcc Na, ω-Zr (lower in r²SCAN than its usual form), black P (measured enthalpies usually start from red P or else from white P, which lies higher) and O₂ molecules.", "Our list of phases has no other structure of this formula, so none was compared.", "The gap in r²SCAN is typically 20 to 30% too narrow, by our tests."], "structure": {"cell": {"a": 6.943, "b": 8.746, "c": 7.46, "beta": 115.16}, "sites": [["Na", "4e", 0, 0.3318, 0.25], ["Zr", "4a", 0, 0, 0], ["P", "4e", 0, 0.6748, 0.25], ["O", "4e", 0, 0.0805, 0.25], ["O", "8f", 0.0876, 0.2239, 0.632], ["O", "8f", 0.1747, 0.4314, 0.8936]], "relaxed_in": "r²SCAN", "before_relaxation": {"source": "a calculated one from the Alexandria database", "space_group": "C2/c", "cell": {"a": 7.123, "b": 8.814, "c": 7.592, "beta": 115.71}, "sites": [["Na", "4e", 0, 0.3306, 0.25], ["Zr", "4a", 0, 0, 0], ["P", "4e", 0, 0.6726, 0.25], ["O", "4e", 0, 0.0791, 0.25], ["O", "8f", 0.0786, 0.2264, 0.6273], ["O", "8f", 0.1763, 0.4341, 0.8878]]}}, "values": {"formation_energy_eV_per_atom": -2.938, "energy_above_hull_meV_per_atom": 17, "cohesive_energy_eV_per_atom": 5.98, "band_gap_eV": 4.68, "gap_is_direct": false, "least_direct_gap_eV": 4.69, "density_g_per_cm3": 3.65, "volume_Å3_per_atom": 12.81, "magnetic_order": "none", "dimensions_of_bonding": 3, "is_polar": false, "nearest_neighbours_Å": {"P–O": 1.54, "Zr–O": 1.99, "Na–O": 2.2}, "neighbours": {"Na": "7 O at 2.20 to 2.81 Å", "Zr": "6 O (2 at 1.99, 2 at 2.14 and 2 at 2.16 Å) [ZrO₆ octahedron]", "P": "4 O at 1.54 Å", "O1": "2 Zr at 1.99 Å (139° apart) and 1 Na at 2.20 Å", "O2": "1 P at 1.54 Å, 1 Zr at 2.16 Å (P–O–Zr 133°) and 2 Na at 2.66 and 2.81 Å", "O3": "1 P at 1.54 Å, 1 Zr at 2.14 Å (P–O–Zr 145°) and 1 Na at 2.41 Å"}, "shortest_distances_of_other_pairs_Å": {"Na–P": 3.0, "Na–Zr": 3.45, "Zr–Zr": 3.73}, "lowest_mixture_of_other_formulas": [{"formula": "NaZr2(PO4)3", "space_group": "R-3c", "share_of_atoms": 0.45, "formation_energy_eV_per_atom": -2.946, "structure_is_from": "the Materials Project"}, {"formula": "Na4P2O7", "space_group": "P2_12_12_1", "share_of_atoms": 0.325, "formation_energy_eV_per_atom": -2.422, "structure_is_from": "the Materials Project"}, {"formula": "ZrO2", "space_group": "P2_1/c", "share_of_atoms": 0.225, "formation_energy_eV_per_atom": -3.742, "structure_is_from": "the Materials Project"}], "energy_above_that_mixture_meV_per_atom": 17}, "notes_on_the_results": {"notes": ["Through its 7 O, Na shares edges with 2 Na, 4 Zr and 1 P, and corners with 4 P. Through its 6 O, Zr shares edges with 4 Na, and corners with 2 Zr (Zr–O–Zr 139°) and 4 P. Through its 4 O, P shares an edge with 1 Na, and corners with 4 Na and 4 Zr.", "No moments survive from a start with parallel spins.", "The band gap is indirect, from the zone-boundary point k = (0, 1, 0) to Γ. The least direct gap lies at Γ. Here k is in the reciprocal axes of the conventional cell."]}, "run_times": {"relaxation_and_ground_state": ["The learned potential PET-MAD, first guess at the structure, which DFT may not use (16 atoms): 17 s on 4 vCPUs (Intel Xeon).", "r²SCAN single point (16 atoms, 48 k-points, spin-polarised): 23 s on 4 vCPUs (Intel Xeon).", "r²SCAN single point (16 atoms, 180 k-points): 6 s on 16 vCPUs (Intel Xeon).", "r²SCAN relaxation (16 atoms, 48 k-points, 5 steps): 6 s on 16 vCPUs (Intel Xeon).", "r²SCAN single point with band energies (16 atoms, 48 k-points, bands at 107 k-points): 10 s on 16 vCPUs (Intel Xeon).", "r²SCAN single point with band energies (16 atoms, 48 k-points, bands at 15 k-points): 10 s on 4 vCPUs (Intel Xeon).", "Together these used 9.2 vCPU-minutes."]}}